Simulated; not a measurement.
{"formula": "MgAs2Se4", "space_group": "C2/m", "property": "relaxed structure and formation energy", "method": {"name": "r²SCAN", "program": "dft", "known_error": "On compounds other than oxides and halides in our tests, it missed measured formation enthalpies by 0.06 eV per atom and volumes by 1.6% on average. Its competing phases and elements may have used any of our builds. Put on one zero, their energies agreed within 0.13 meV per atom in nine of ten, but about one magnetic run in fifty ended in another state."}, "notes": ["A learned potential took the relaxation's first steps, and DFT finished it. No distortion of lower symmetry was looked for, except any that an order of spins or orbitals brings, so the crystal may be unstable against one.", "The hull is built from a list of measured and predicted phases of these elements, in the same method. Most of those were relaxed by a learned potential and then loosely by DFT, which in a few left the potential's cell as it was.", "A label such as Se1 counts that element's sites, in the structure's order.", "Our list of phases has no other structure of this formula, so none was compared."], "structure": {"cell": {"a": 14.429, "b": 3.818, "c": 6.686, "beta": 116.04}, "sites": [["Mg", "2a", 0, 0, 0], ["As", "4i", 0.2552, 0, 0.2731], ["Se", "4i", 0.1313, 0, 0.4638], ["Se", "4i", 0.3745, 0, 0.0307]], "relaxed_in": "r²SCAN", "before_relaxation": {"source": "a calculated one from the Alexandria database", "space_group": "C2/m", "cell": {"a": 14.56, "b": 3.846, "c": 6.758, "beta": 116.28}, "sites": [["Mg", "2a", 0, 0, 0], ["As", "4i", 0.2537, 0, 0.2725], ["Se", "4i", 0.1315, 0, 0.4625], ["Se", "4i", 0.3738, 0, 0.0301]]}}, "values": {"formation_energy_eV_per_atom": -0.412, "energy_above_hull_meV_per_atom": 109, "cohesive_energy_eV_per_atom": 2.92, "band_gap_eV": 1.0, "gap_is_direct": false, "least_direct_gap_eV": 1.18, "density_g_per_cm3": 4.92, "volume_Å3_per_atom": 23.64, "magnetic_order": "none", "dimensions_of_bonding": 3, "is_polar": false, "nearest_neighbours_Å": {"As–Se": 2.61, "Mg–Se": 2.7}, "neighbours": {"Mg": "6 Se (4 at 2.70 and 2 at 2.84 Å) [MgSe₆ octahedron, angles 86 to 94°]", "As": "6 Se at 2.61 to 2.84 Å [AsSe₆ octahedron, angles 85 to 93°]", "Se1": "3 As (1 at 2.61 and 2 at 2.63 Å) and 1 Mg at 2.84 Å", "Se2": "2 Mg at 2.70 Å and 3 As (2 at 2.82 and 1 at 2.84 Å)"}, "shortest_distances_of_other_pairs_Å": {"Mg–Mg": 3.82}, "lowest_mixture_of_other_formulas": [{"formula": "As2Se3", "space_group": "P2_1/c", "share_of_atoms": 0.714, "formation_energy_eV_per_atom": -0.141, "structure_is_from": "the Materials Project"}, {"formula": "MgSe", "space_group": "P6_3mc", "share_of_atoms": 0.286, "formation_energy_eV_per_atom": -1.473, "structure_is_from": "the Materials Project"}], "energy_above_that_mixture_meV_per_atom": 109}, "notes_on_the_results": {"notes": ["Through its 6 Se, Mg shares faces with 2 As, edges with 2 Mg, and corners with 12 As. Through its 6 Se, As shares a face with 1 Mg, edges with 6 As, and corners with 6 Mg.", "The formation energy is relative to hcp Mg, black As (not its usual form) and trigonal Se.", "The MgSe in the mixture lies 11 meV per atom below a measured form, which is in space group Fm-3m (COD 9008673).", "No moments survive from a start with parallel spins.", "The band gap is indirect, from a point near k = (0.07, 0.01, −0.4) to the zone-boundary point k = (1, 0, 0). The least direct gap lies at a point near k = (0.08, 0, −0.4). Here k is in the reciprocal axes of the conventional cell.", "At its size, the gap in r²SCAN is typically 20 to 40% too narrow, by our tests, and can be under half the real one."]}, "run_times": {"relaxation_and_ground_state": ["The learned potential PET-MAD, first guess at the structure, which DFT may not use (7 atoms): 15 s on 4 vCPUs (AMD EPYC).", "r²SCAN single point (7 atoms, 60 k-points, spin-polarised): 15 s on 4 vCPUs (AMD EPYC).", "r²SCAN relaxation (7 atoms, 60 k-points, 11 steps): 25 s on 4 vCPUs (AMD EPYC).", "r²SCAN relaxation (7 atoms, 240 k-points, 9 steps): 19 s on 16 vCPUs (AMD EPYC).", "r²SCAN single point with band energies, 4 runs (7 atoms, 60 k-points): from 8 s (bands at 11 k-points) to 15 s (bands at 113 k-points) on 4 vCPUs (AMD EPYC), summing to 47 s.", "Together these used 12 vCPU-minutes."]}}